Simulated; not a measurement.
{"formula": "HfZrO4", "space_group": "P-4m2", "property": "point defect", "of": {"defect": "interstitial H"}, "method": {"name": "DD-RSH-CAM supercell at one k-point, with the atoms held where r²SCAN left them after a search in PBEsol, and corrected for its size", "program": "VASP 6.6.1, with our DFT code for the band gap and the permittivities, and pydefect 0.10.1 for the correction", "known_error": "Hydrogen's levels were 0.13 eV from measured ones on average in eight semiconductors, though in wide gaps it came out deep where a shallow state is also seen."}, "notes": ["Charges from +1 to −1 were calculated, in a supercell of 60 atoms whose images lie 9.6 Å apart. There, at one mean-value k-point, away from Γ, VASP relaxed twelve defect structures with PBEsol, and then, with r²SCAN, the best at each charge that the defect held. A relaxation stops, often at its first step in the second functional, once it is predicted to gain under 4 meV more in the first or 8 meV in the second, and that gain is counted. One that runs out of steps may have up to 50 meV left. The size correction (after Kumagai and Oba) uses a static permittivity of 17 to 104 by axis.", "VASP then ran DD-RSH-CAM on four of the defect's structures and on the perfect cell, with the atoms held. Those are the states that were stable in r²SCAN or might become so, and the hybrid hasn't tested any other charge. The valence-band top is the perfect cell's highest level, moved by r²SCAN's step from its k-point to the true top, and the gap of 6.9 eV is DD-RSH-CAM's by our DFT code. These values leave out spin–orbit coupling, which hardly changes the ground state's gap. DD-RSH-CAM's share of exact exchange falls from 100% at short range to 20% at long range, which is the inverse of the crystal's electronic permittivity, and is half way between at 0.3 Å. Where a band edge is made of d levels whose shell isn't full, DD-RSH-CAM's gap can be far too wide: by 1 to 3 eV in the monoxides from MnO to NiO (Liu et al., 2020, J. Phys.: Condens. Matter 32, 015502). In our tests it is 0.7 eV too wide in TiO₂, whose shell is empty, and in LiCoO₂, whose cobalt has no moment, it is 6.5 eV where HSE06 gives 4.2.", "Only its likeliest places were calculated, so a lower one may have been missed. Only the nearest neighbours are listed, so longer bonds may be left out.", "The remaining notes are on the crystal's structure and ground state.", "The gap in r²SCAN is typically 20 to 30% too narrow, by our tests."], "values": {"host_band_gap_eV": 6.94, "stable_charges": [1, -1], "transition_levels": [{"charges": "+1/-1", "above_valence_band_eV": 4.7, "below_conduction_band_eV": 2.24}]}, "structure": {"cell": {"a": 3.589, "c": 5.215}, "sites": [["Hf", "1a", 0, 0, 0], ["Zr", "1c", 0.5, 0.5, 0.5], ["O", "2g", 0, 0.5, 0.1951], ["O", "2g", 0, 0.5, 0.6979]], "relaxed_in": "r²SCAN", "starting_structure": "an ordered model of a disordered alloy, made by putting other elements into a structure from the Materials Project or the Crystallography Open Database and relaxing it with the learned potential PET-OMat"}, "ground_state": {"method": "r²SCAN", "program": "our DFT code", "energy_above_hull_meV_per_atom": 38, "magnetic_order": "none"}, "notes_on_the_results": {"notes": ["As the Fermi level rises through the gap, the defect's charge goes from +1 to −1. (+1/−1) lies 4.70 eV above the valence-band top and 2.24 eV below the conduction-band bottom. It takes more than one electron at once (negative U), and there the charge 0 lies 1.38 eV higher.", "Counting from the valence-band top, the study from r²SCAN's energies, in HSE06's gap of 6.0 eV, has (+1/−1) at 3.95 eV. That puts (+1/−1) 2.00 eV below HSE06's conduction-band bottom.", "At a charge of +1, it has 1 O at 0.99 Å. At a charge of −1, it has 2 Zr at 2.08 Å and 7 O at 2.17 to 2.46 Å."]}, "run_times": {"this_property": ["Our DFT code, r²SCAN DFPT permittivity and Born charges with their ground state (6 atoms, 150 k-points, further k-points of its own for the field's response): 7 s on 4 vCPUs (AMD EPYC).", "Our DFT code, RPA@r²SCAN dielectric matrix at one q-point with its ground state (6 atoms, 8 k-points, 603 empty bands, 150 eV screening cutoff): 6 s on 4 vCPUs (AMD EPYC).", "Our DFT code, DD-RSH-CAM single point (6 atoms, 72 k-points): 11 s on 16 vCPUs (AMD EPYC).", "Our DFT code, DD-RSH-CAM's screened stand-in single point with band energies (6 atoms, 72 k-points, bands at 2 k-points): 18 s on 16 vCPUs (AMD EPYC).", "Our DFT code, r²SCAN single point (6 atoms, 150 k-points): 4 s on 4 vCPUs (AMD EPYC).", "Our DFT code, HSE06 single point with band energies (6 atoms, 72 k-points, bands at 2 k-points): 11 s on 16 vCPUs (AMD EPYC).", "Our DFT code, r²SCAN single point with band energies (6 atoms, 256 k-points, bands at 4 k-points): 5 s on 4 vCPUs (AMD EPYC).", "Our DFT code, r²SCAN DFPT Γ-point phonons, permittivity and Born charges with their ground state (6 atoms, 150 k-points, further k-points of its own for the field's response): 18 s on 4 vCPUs (AMD EPYC).", "pydefect, finite-size charge corrections, 22 runs: 2 to 3 s each on 4 vCPUs (AMD EPYC), summing to 49 s.", "Its runs, timed or not, include those on the perfect crystal, and the semilocal search for the defect's structures."]}}